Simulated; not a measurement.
{"formula": "K2PdP2", "space_group": "Cmcm", "property": "band gap under pressure", "method": {"name": "r²SCAN+rVV10, from cells of slightly less and more volume with the shape and atoms relaxed, at 0 K", "program": "dft", "known_error": "In our tests of r²SCAN on nine mostly stiff crystals without moments, the gap's dE/d ln V was on average 1.0 eV from the measured one and its dE/dP 7 meV per GPa, though a soft crystal's error per GPa can be many times that."}, "caution": "The crystal's structure or ground state is in some doubt; see the notes after the results.", "values": {"gap_slope_with_pressure_meV_per_GPa": -85.1, "gap_slope_with_log_volume_eV": 2.35, "least_direct_gap_slope_with_log_volume_eV": 1.57, "hydrostatic_bulk_modulus_GPa": 27.7}, "structure": {"cell": {"a": 6.281, "b": 14.015, "c": 5.838}, "sites": [["K", "4c", 0, 0.2098, 0.25], ["K", "4c", 0, 0.5797, 0.25], ["Pd", "4a", 0, 0, 0], ["P", "8g", 0.1726, 0.8876, 0.25]], "relaxed_in": "r²SCAN+rVV10", "starting_structure": "a calculated one from the Materials Project"}, "ground_state": {"method": "r²SCAN+rVV10", "program": "dft", "energy_above_hull_meV_per_atom": 0, "band_gap_eV": 1.09, "magnetic_order": "none"}, "notes_on_the_results": {"notes": ["With 2% less and more volume (steps of 0.02 in ln V), and the shape and atoms relaxed, the pressure changes by +0.58 and −0.52 GPa, which is a bulk modulus of 27.7 GPa. Each 1% of volume changes a by 0.39%, b by 0.35% and c by 0.26%.", "The r²SCAN+rVV10 gap changes by −47 meV when squeezed and by +47 meV when stretched, so dE/d ln V is 2.35 eV and dE/dP is −85.1 meV per GPa.", "The least direct gap changes by −32 meV when squeezed and by +31 meV when stretched, so its dE/d ln V is 1.57 eV and its dE/dP is −56.6 meV per GPa.", "The remaining notes are on the crystal's structure and ground state.", "At its size, the gap in r²SCAN+rVV10 is typically 20 to 40% too narrow, by our tests, and can be under half the real one."]}, "run_times": {"this_property": ["r²SCAN+rVV10 relaxation in a fixed cell, 6 runs (10 atoms, 160 k-points): from 8 s (2 steps) to 19 s (5 steps) on 16 vCPUs (AMD EPYC), summing to 64 s.", "r²SCAN+rVV10 single point with band energies, 3 runs (10 atoms, 36 k-points): from 12 s (bands at 39 k-points) to 15 s (bands at 50 k-points) on 4 vCPUs (AMD EPYC), summing to 42 s.", "Together these used 20 vCPU-minutes."]}}